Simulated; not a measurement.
{"formula": "AgBiO3", "space_group": "Cmmm", "property": "magnetic ground state among collinear orders", "method": {"name": "r²SCAN", "program": "dft", "known_error": "On oxides and halides that come out as metals without a U in our tests, it told rightly whether a magnet has a net moment or is an antiferromagnet in 25 of 44, and gave moments to 32 of 38 that have no magnetic order. Its competing phases and elements may have used any of our builds. Put on one zero, their energies agreed within 0.13 meV per atom in nine of ten, but about one magnetic run in fifty ended in another state."}, "notes": ["The moments are spins alone, and a site's is that within a sphere whose radius is about 0.4 of its atom's shortest bond.", "A label such as Ag1 counts that element's sites, in the structure's order.", "The values with spin–orbit coupling rest on a further run, with no atom moved and the spins started along c. All the others leave it out.", "Without a U, r²SCAN can turn an insulating oxide or halide with moments into a metal.", "r²SCAN can give a metal moments that are too large, or that the real one lacks, and can choose the wrong order."], "caution": "Some of these results are doubtful; see the notes after them.", "values": {"magnetic_order": "antiferromagnetic", "kind_of_order_is_decided_in_this_method": false, "net_moment_μB_per_formula_unit": 0.0, "site_moments_μB": {"Ag1": [0.26, -0.26], "Ag2": [0.04, -0.04], "O1": [0.17, -0.17]}, "with_spin_orbit": {"sizes_of_spin_moments_μB": {"Ag": {"from": 0.05, "to": 0.26}, "O": {"from": 0.01, "to": 0.17}}}, "without_it_on_the_same_k_points": {"sizes_of_spin_moments_μB": {"Ag": {"from": 0.05, "to": 0.26}, "O": {"from": 0.01, "to": 0.17}}}, "list_of_orders": [{"order": "the ground state's order (spins opposed in none of the Ag1–Ag1 pairs at 3.48 Å and all at 6.69 Å)", "energy_meV_per_magnetic_atom": -2.5}, {"order": "parallel spins", "energy_meV_per_magnetic_atom": 0}, {"order": "spins opposed in none of the Ag1–Ag1 pairs at 3.48 Å and half at 6.69 Å", "energy_meV_per_magnetic_atom": 4.2}, {"order": "spins opposed in half of the Ag1–Ag1 pairs at 3.48 Å and all at 6.69 Å", "energy_meV_per_magnetic_atom": 25}, {"order": "spins opposed in all of the Ag1–Ag1 pairs at 3.48 Å and all at 6.69 Å", "energy_meV_per_magnetic_atom": 48}]}, "structure": {"cell": {"a": 7.936, "b": 10.78, "c": 3.48}, "sites": [["Ag", "2a", 0, 0, 0], ["Ag", "2b", 0.5, 0, 0], ["Bi", "4f", 0.25, 0.25, 0.5], ["O", "4j", 0, 0.1441, 0.5], ["O", "8p", 0.1784, 0.3664, 0]], "relaxed_in": "r²SCAN", "starting_structure": "a calculated one from the Materials Project"}, "ground_state": {"method": "r²SCAN", "program": "dft", "energy_above_hull_meV_per_atom": 67}, "notes_on_the_results": {"notes": ["By their coarse meshes of k-points, the list's energies can be several meV off.", "Started from a learned potential's guess instead, DFT relaxes the crystal into another form, with space group Cmmm and 14.73 Å³ per atom, which is 4 meV per atom lower. That form is antiferromagnetic, with moments of up to 0.21 μB within atomic spheres.", "Another structure of this formula, a measured one (COD 1509237) in space group R-3, lies 6 meV per atom below the crystal.", "The magnetic order is undecided, since the lowest states are too close to rank with confidence. One of them has a net moment of 0.3 μB per formula unit, and the values are for another. Spins are parallel out to 3.48 Å, and opposed in all of the Ag1–Ag1 pairs at 6.69 Å and in none at 6.96 Å. The spins form alternating (010) layers, 5.4 Å apart.", "This is the lowest state found from nine collinear starts. The list's distances and energies, per magnetic atom, are from rougher runs with fewer k-points, on the structure relaxed from parallel spins. With the two compared states relaxed and with the full k-points, this state lies 2.5 meV per magnetic atom below parallel spins. The list leaves out the state without moments, which lies at +55. The atoms that count as magnetic here are half of the Ag."]}}